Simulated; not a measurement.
{"formula": "TaCo3B2", "space_group": "P6/mmm", "property": "optical response and colour of a metal", "method": {"name": "r²SCAN", "program": "dft", "known_error": "In our tests on 21 metals, its reflectance near 633 nm missed the measured one by 4 percentage points in the median, but by 19 to 28 in copper, TiN and AuAl₂, and in an earlier test by 38 in VN."}, "notes": ["The spectrum is that of independent particles, without local fields or spin–orbit coupling. The free electrons' damping isn't calculated, but taken as 0.1 eV. The transitions between bands are smeared by 0.1 eV, and their lifetimes, which would smooth peaks and dips, are left out.", "A reflectance is a flat surface's at normal incidence, and the colour is that of its mirror reflection in daylight. They and ε are means over polarisations. The film is free-standing and has that mean ε, and the sunlight is AM1.5G. The sphere is far smaller than the wavelength, and a value for a range is a mean over photon energy.", "The lowest plasmon is taken as the first energy at which ε₁ rises through zero with an ε₂ under 2, or under 5 if that zero is sharp. The strongest peak of energy loss can lie far higher. Over 8 eV ε₁ often grazes zero, so the plasmon can be many eV wide, and another zero could have counted. Its energy hasn't been tested against measurement.", "The remaining notes are on the crystal's structure and ground state.", "r²SCAN puts the magnetic metals Cr, Fe and Co too low in energy beside many of their compounds, so one that has been made can seem unstable, most of all where that element is among its competing phases."], "values": {"unscreened_plasma_energy_of_free_electrons_eV": 5.13, "least_unscreened_plasma_energy_over_polarisations_eV": 3.03, "polarisation_of_plasmon_and_onset": "along c", "lowest_plasmon_eV": 16.9, "interband_onset_eV": null, "reflectance_percent": {"450 nm": 53, "550 nm": 56, "633 nm": 59, "650 nm": 60}, "permittivity_at_633_nm": {"ε1": -4.1, "ε2": 22}, "interband_ε2": {"0.5 eV": 48, "0.75 eV": 45, "1 eV": 27, "1.25 eV": 29, "1.5 eV": 36, "2 eV": 21, "3 eV": 15, "5 eV": 7.2}, "plasmonic_quality_−ε1/ε2_at_633_nm": 0.19, "colour_CIELAB": {"L*": 80, "a*": 0, "b*": 3, "C*": 3}, "sunlight_absorbed_by_an_opaque_piece_percent": 38, "daylight_through_a_10_nm_film_percent": 23, "width_of_hyperbolic_range_eV": 0.0, "absorption_of_a_small_sphere_in_water_um2_per_um3": {"400 to 700 nm": 15, "700 to 1350 nm": 3.1}, "mean_interband_ε2_from_800_to_2500_nm": 35}, "structure": {"cell": {"a": 4.765, "c": 2.946}, "sites": [["Ta", "1a", 0, 0, 0], ["Co", "3g", 0.5, 0, 0.5], ["B", "2c", "1/3", "2/3", 0]], "relaxed_in": "r²SCAN", "starting_structure": "a calculated one from the Alexandria database"}, "ground_state": {"method": "r²SCAN", "program": "dft", "energy_above_hull_meV_per_atom": 93, "magnetic_order": "none"}, "notes_on_the_results": {"notes": ["The free electrons' plasma energy is 5.13 eV (3.0 across c and 7.8 along c). The plasmon is given for light polarised along c, where the crystal conducts best. That polarisation's ε₁ first rises through zero at 3.03 eV, but with an ε₂ of 8.4 that is too damped to count as a plasmon. The lowest zero that is sharp, or has little loss, is the plasmon at 16.90 eV.", "Up to 8 eV, the mean ε₂ of the transitions between bands has local peaks of 37 at 1.5 eV, 11 at 5.5 eV and 7.6 at 7.6 eV. For light polarised along c, the ε₂ of the transitions between bands is already over 1 at 0.3 eV, the lowest energy that is looked at, so no onset is given. A clear window, in which it stays under 1 just above the plasmon, is looked for only where the plasmon lies under 5 eV.", "At 633 nm, depending on the polarisation, it reflects 56% across c and 65% along c, a contrast of 9 points.", "Between 0.5 and 5 eV, a small sphere of it in water absorbs with its most prominent peak at 4.88 eV, where its cross-section for each volume is 55 μm² per μm³ and ε is −0.09 + 7.9i for the polarisation that absorbs most. The sphere's plasmon needs ε₁ near −3.5 and a small ε₂.", "From 5.47 eV to 7.63 eV, ε₁ is negative for one polarisation and positive for another, and that is the widest of several such stretches. But to count as hyperbolic it has to be larger in size than ε₂ in both, and no such range is 0.05 eV wide. Within that stretch it comes nearest at 7.36 eV, where ε is 2.6 + 7.1i across c and −2.6 + 3.5i along c."]}, "run_times": {"this_property": ["r²SCAN single point with independent-particle optics (6 atoms, 1,215 k-points, 78 bands, k·p interpolation between the k-points): 82 s on 4 vCPUs (Intel Xeon)."]}}